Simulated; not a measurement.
{"formula": "SrCO3", "space_group": "Pnma", "property": "relaxed structure and ground state", "method": {"name": "BLYP", "program": "dft", "in_general": "The crystal is relaxed with density functional theory in a plane-wave PAW code, using BLYP, a GGA functional, with spin. DFT starts from a learned potential's guess (PET-MAD or PET-OMat) where that lies near the starting structure, and from the starting structure too where the guess goes far. A few collinear magnetic orders are tried wherever a moment survives, and the relaxation keeps the starting symmetry unless such an order lowers it. All this is at 0 K, for perfectly ordered crystals, without zero-point energy, spin–orbit coupling, a Hubbard U or long-range dispersion forces."}, "structure": {"cell": {"a": 6.252, "b": 5.2, "c": 8.564}, "sites": [["Sr", "4c", 0.2437, 0.25, 0.0839], ["C", "4c", 0.0791, 0.25, 0.7416], ["O", "4c", 0.0871, 0.25, 0.5903], ["O", "8d", 0.0806, 0.0335, 0.8179]], "relaxed_in": "BLYP", "starting_structure": "a measured one from the Crystallography Open Database", "before_relaxation": {"space_group": "Pnma", "cell": {"a": 6.02, "b": 5.093, "c": 8.376}, "sites": [["Sr", "4c", 0.2417, 0.25, 0.0841], ["C", "4c", 0.08, 0.25, 0.742], ["O", "4c", 0.095, 0.25, 0.587], ["O", "8d", 0.088, 0.031, 0.819]]}}, "values": {"volume_Å3_per_atom": 13.92, "density_g_per_cm3": 3.52, "formation_energy_eV_per_atom": -2.33, "band_gap_eV": 4.51, "least_direct_gap_eV": 4.51, "magnetic_order": "none"}, "measured": ["Measured at an unlisted temperature: a = 6.020 Å, b = 5.093 Å and c = 8.376 Å (Pannhorst and Löhn, Zeitschrift für Kristallographie 131, 455, 1970; COD 9008198). The relaxed volume is 8.4% larger. In the measured cell, the relaxed fractional coordinates put every atom within 0.06 Å of its measured place."], "notes_on_the_results": {"notes": ["Relaxed SrCO₃: space group Pnma, 20 atoms in the primitive cell, 13.92 Å³ per atom, 3.52 g/cm³", "Neighbours: Sr has 9 O at 2.61 to 2.81 Å. C has 3 O at 1.30 Å. O1 has 1 C at 1.30 Å and 3 Sr (1 at 2.61 and 2 at 2.81 Å). O2 has 1 C at 1.30 Å and 3 Sr (1 at 2.64, 1 at 2.72 and 1 at 2.74 Å). The shortest Sr–C distance is 3.11 Å.", "Formation energy: −2.330 eV per atom, from fcc Sr (space group Fm-3m), graphite (space group P6_3/mmc) and O₂ molecules.", "Magnetism: no moments survive from a start with parallel spins.", "Band gap (BLYP): 4.51 eV, direct, at Γ. The valence bands are as high at the zone-boundary point k = (0.5, 0, 0), to within 0.01 eV. Here k is in the reciprocal axes of the conventional cell."]}, "run_times": {"this_calculation": ["BLYP single point, 2 runs (20 atoms): 16 s (144 k-points) and 25 s (36 k-points, spin-polarised) on 4 vCPUs (Intel Xeon).", "BLYP relaxation (20 atoms, 36 k-points, 13 steps): 95 s on 4 vCPUs (Intel Xeon).", "BLYP single point with band energies (20 atoms, 36 k-points, bands at 73 k-points): 4 s on 16 vCPUs (AMD EPYC).", "BLYP single point with band energies (20 atoms, 36 k-points, bands at 15 k-points): 12 s on 4 vCPUs (Intel Xeon).", "Together these used 11 vCPU-minutes."]}}